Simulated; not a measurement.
{"formula": "KPuSe2", "space_group": "R-3m", "property": "magnetic ordering temperature, exchange couplings and magnons", "method": {"name": "r²SCAN+rVV10 fit to collinear orders' energies, with a classical Monte Carlo", "program": "The DFT code and UppASD 6.0.2", "known_error": "Our tests had too few crystals with such spins to give its error."}, "notes": ["These values belong to the calculated collinear order, which may well not be the real one, and another order would have others.", "The couplings are from the energies of collinear orders, with the relaxed crystal held. 14 runs were made, in cells of up to 16 atoms. The k-meshes have 40 to 100 points. The order's distortion, which is averaged out of the structure, is left out of these runs too. It lowers the calculated order, so the model can understate that order's stability and its ordering temperature.", "The Curie–Weiss temperature is much rougher than an ordering temperature, and can have the wrong sign where couplings compete.", "With the same couplings, quantum spins S would have mean-field and Curie–Weiss temperatures (S + 1)/S times as large as these classical ones.", "The remaining notes are on the crystal's structure and ground state.", "A partly filled 5f shell has several states in r²SCAN, and a calculation can end in one that is up to 0.1 eV per atom above the lowest, with another gap and another ranking of the magnetic orders.", "r²SCAN puts the filled 5f levels of plutonium too high and the empty ones too low, so the real gap may be much wider than r²SCAN's.", "r²SCAN+rVV10 can choose the wrong magnetic order, or give one to a crystal that really has none."], "caution": "Some of these results are doubtful; see the notes after them.", "structure": {"cell": {"a": 4.303, "c": 22.486}, "sites": [["K", "3a", 0, 0, 0], ["Pu", "3b", 0, 0, 0.5], ["Se", "6c", 0, 0, 0.2367]], "relaxed_in": "r²SCAN+rVV10", "starting_structure": "a calculated one from the Alexandria database"}, "values": {"curie_temperature_K": null}, "ground_state": {"method": "r²SCAN+rVV10", "program": "dft", "energy_above_hull_meV_per_atom": 0, "magnetic_order": "ferromagnetic", "kind_of_order_is_decided_in_this_method": false}, "notes_on_the_results": {"notes": ["The fit is too poor for any of the figures below to be given as a value. Such a misfit comes from couplings of more than two spins, from orbitals that are filled differently in different orders, or from longer couplings than could be fitted.", "They are fitted to E = −Σ J e·e over pairs of unit vectors, so a positive J favours parallel spins. There are 4 couplings, out to 8.6 Å, which take in those of longer bonds. Of the couplings, 2 are too small to tell from none, and taken as none. The fit misses the energies by 15 meV per spin, where those energies span 88 meV per spin. The spins are Pu 5.0 μB, by the orders' net moments. Spin–orbit coupling is left out, and the functional describes the f moments of Pu badly, so what follows may be far from the truth.", "The chief couplings in meV, each with the first atom's number of such neighbours: Pu–Pu +10.2 (6 at 7.45 Å), −9.3 (6 at 7.90 Å).", "All of one atom's couplings add up to: Pu +5.54 meV.", "Cooled in UppASD, the model ends in another collinear order, 56 meV per spin below this order. That gain is 95.3% of the cooled state's energy. In that state the Pu–Pu pairs at 7.90 Å that are parallel in this order have a mean cosine of −1.00.", "In a classical Monte Carlo (UppASD) the cooled state orders at 390 K, against 453 K in mean field. That state isn't the collinear order that was calculated. The Curie–Weiss temperature is +21 K for these classical spins.", "The remaining notes are on the crystal's structure and ground state.", "The ground state's moments on plutonium are the spins alone, without the orbital moments that spin–orbit coupling brings. The real moments on plutonium, and their order, may be quite different, or they may vanish.", "The magnetic order is undecided, since the lowest states are too close to rank with confidence.", "A distortion to a lower symmetry strains the crystal by up to 0.8%, which is averaged out in the structure that is given."]}, "run_times": {"this_property": ["r²SCAN+rVV10 single point, 6 runs (8 atoms, spin-polarised): from 39 s (80 k-points) to 1.9 min (100 k-points) on 4 vCPUs (AMD EPYC), summing to 6.1 min.", "r²SCAN+rVV10 single point, 8 runs (16 atoms, spin-polarised): from 35 s to 5.3 min (both of those: 48 k-points) on 16 vCPUs, summing to 13 min.", "UppASD, classical Heisenberg Monte Carlo temperature scan with the model's ground state (1 spin and 6 couplings per cell, supercells of some thousands of spins): 23 s on 16 vCPUs (AMD EPYC).", "Together these used 4.1 vCPU-hours."]}}